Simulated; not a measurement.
{"formula": "Mg(HSeO3)2·4H2O", "space_group": "C2/c", "property": "band gap", "method": {"name": "HSE06, without phonons or spin–orbit coupling, but for the values that name the coupling", "program": "dft"}, "notes": ["HSE06's band edges were sought on its k-mesh, at points where the ground state's bands lie at or near their edges, and where its own levels pointed to a narrower gap. So a place that symmetry doesn't fix is usually taken from those bands, and is only rough.", "Coordinates of k are in the reciprocal axes of the conventional cell."], "structure": {"cell": {"a": 14.54, "b": 7.403, "c": 10.939, "beta": 126.89}, "sites": [["Mg", "4e", 0, 0.0313, 0.25], ["H", "8f", 0.0596, 0.3809, 0.3328], ["H", "8f", 0.0618, 0.3195, 0.8316], ["H", "8f", 0.176, 0.4317, 0.064], ["H", "8f", 0.1792, 0.2291, 0.2272], ["H", "8f", 0.2323, 0.4878, 0.9834], ["Se", "8f", 0.1377, 0.135, 0.6131], ["O", "4e", 0, 0.3031, 0.25], ["O", "4e", 0, 0.7581, 0.25], ["O", "8f", 0.1129, 0.037, 0.1898], ["O", "8f", 0.1398, 0.0339, 0.4782], ["O", "8f", 0.1579, 0.4687, 0.9658], ["O", "8f", 0.2108, 0.3545, 0.2399]], "relaxed_in": "r²SCAN+rVV10", "starting_structure": "a calculated one from the Materials Project"}, "values": {"band_gap_eV": 6.52, "gap_type": "direct", "valence_top_at": "near k = (0, 0.42, 0)", "conduction_bottom_at": "near k = (0, 0.42, 0)", "least_direct_gap_eV": 6.52, "band_gap_with_spin_orbit_eV": 6.51}, "ground_state": {"method": "r²SCAN+rVV10", "program": "dft", "energy_above_hull_meV_per_atom": 0, "band_gap_eV": 5.36, "magnetic_order": "none"}, "notes_on_the_results": {"notes": ["The valence bands are as high at Γ, to within 0.01 eV.", "The gap with spin–orbit coupling is HSE06's, less the 0.01 eV that the coupling takes from the gap in r²SCAN on this structure."], "on_the_method": {"known_error": "In our tests on 19 crystals other than halides to which it gave over 6 eV, HSE06 missed the measured gap, mostly an edge of absorption, by 0.65 eV on average, and was usually too narrow."}}, "run_times": {"this_property": ["HSE06 single point with band energies (46 atoms, 16 k-points, bands at 4 k-points): 46 s on 16 vCPUs (AMD EPYC).", "r²SCAN single point, 2 runs (46 atoms): 8 s (24 k-points) and 17 s (96 k-points) on 16 vCPUs (AMD EPYC).", "r²SCAN single point with band energies, 3 runs (46 atoms, 24 k-points): from 11 s (bands at 30 k-points) to 16 s (bands at 67 k-points) on 16 vCPUs (AMD EPYC), summing to 41 s.", "r²SCAN+SOC single point with band energies (46 atoms, 24 k-points, with a search for the band edges over many further k-points): 31 s on 16 vCPUs (AMD EPYC).", "Together these used 38 vCPU-minutes.", "Of these, the runs added for a study of the band edges with spin–orbit coupling (methods run: r²SCAN, r²SCAN+SOC) used 26 vCPU-minutes.", "A calculation may also rest on runs that weren't added for it."]}}